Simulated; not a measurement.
{"formula": "RhAu2Sn4", "space_group": "C2/m", "property": "relaxed structure and formation energy", "method": {"name": "r²SCAN", "program": "dft", "known_error": "On alloys and other crystals with few anions or none in our tests, it missed measured formation enthalpies by 0.05 eV per atom and volumes by 1.5% on average. Its competing phases and elements may have used any of our builds. Put on one zero, their energies agreed within 0.13 meV per atom in nine of ten, but about one magnetic run in fifty ended in another state."}, "notes": ["A learned potential took the relaxation's first steps, and DFT finished it. No distortion of lower symmetry was looked for, except any that an order of spins or orbitals brings, so the crystal may be unstable against one.", "The values with spin–orbit coupling rest on a further run, with no atom moved. All the others leave it out.", "The hull is built from a list of measured and predicted phases of these elements, in the same method. Most of those were relaxed by a learned potential and then loosely by DFT, which in a few left the potential's cell as it was.", "In our tests the cohesive energies of 22 transition metals missed by 0.4 eV per atom on average, and a compound carries its elements' errors in proportion.", "The states at the Fermi level are averaged over about 0.1 eV.", "A label such as Sn1 counts that element's sites, in the structure's order.", "The formation energy is relative to fcc Rh, fcc Au and grey Sn.", "Our list of phases has no other structure of this formula, so none was compared.", "r²SCAN puts grey tin, the reference for Sn, about 0.1 eV per atom too far below white tin, the metal (against the real difference in Mehl et al., arXiv:2010.07168). So a metal's formation energy can be about 0.1 eV too high for each Sn atom, as our fit to measured intermetallics also finds, with a wide scatter. That changes its energy above the hull only where elemental Sn is a competing phase."], "structure": {"cell": {"a": 13.028, "b": 4.096, "c": 6.825, "beta": 119.93}, "sites": [["Rh", "2a", 0, 0, 0], ["Au", "4i", 0.257, 0, 0.2707], ["Sn", "4i", 0.1015, 0, 0.4513], ["Sn", "4i", 0.3811, 0, 0.0408]], "relaxed_in": "r²SCAN", "before_relaxation": {"source": "a calculated one from the Alexandria database", "space_group": "C2/m", "cell": {"a": 13.192, "b": 4.072, "c": 6.962, "beta": 119.84}, "sites": [["Rh", "2a", 0, 0, 0], ["Au", "4i", 0.2571, 0, 0.274], ["Sn", "4i", 0.0995, 0, 0.446], ["Sn", "4i", 0.3803, 0, 0.0448]]}}, "values": {"formation_energy_eV_per_atom": -0.236, "energy_above_hull_meV_per_atom": 13, "cohesive_energy_eV_per_atom": 3.85, "band_gap_eV": 0.0, "states_at_fermi_level_per_eV_per_atom": 0.36, "unenhanced_sommerfeld_coefficient_mJ_per_K2_per_mol_of_atoms": 0.84, "density_g_per_cm3": 10.22, "volume_Å3_per_atom": 22.54, "magnetic_order": "none", "formation_energy_with_spin_orbit_eV_per_atom": -0.243, "band_gap_with_spin_orbit_eV": 0.0, "states_at_fermi_level_with_spin_orbit_per_eV_per_atom": 0.36, "dimensions_of_bonding": 3, "is_polar": false, "nearest_neighbours_Å": {"Rh–Sn": 2.67, "Au–Sn": 2.76}, "neighbours": {"Rh": "6 Sn (4 at 2.67 and 2 at 2.68 Å) and 2 Au at 2.91 Å", "Au": "6 Sn (1 at 2.76, 2 at 2.78 and 3 at 2.85 Å) and 1 Rh at 2.91 Å", "Sn1": "1 Rh at 2.68 Å, 3 Au (2 at 2.78 and 1 at 2.85 Å) and 1 Sn at 3.03 Å", "Sn2": "2 Rh at 2.67 Å and 3 Au (1 at 2.76 and 2 at 2.85 Å)"}, "shortest_distances_of_other_pairs_Å": {"Au–Au": 3.82}, "lowest_mixture_of_other_formulas": [{"formula": "AuSn", "space_group": "P6_3/mmc", "share_of_atoms": 0.571, "formation_energy_eV_per_atom": -0.13, "structure_is_from": "the Materials Project"}, {"formula": "RhSn2", "space_group": "Fm-3m", "share_of_atoms": 0.429, "formation_energy_eV_per_atom": -0.407, "structure_is_by_analogy": true}], "energy_above_that_mixture_meV_per_atom": 13}, "notes_on_the_results": {"notes": ["No lower state came from starting with parallel or opposed spins."]}, "run_times": {"relaxation_and_ground_state": ["The learned potential PET-MAD, first guess at the structure, which DFT may not use (7 atoms): 12 s on 4 vCPUs (AMD EPYC).", "r²SCAN single point, 9 runs (7 atoms): from 10 s (240 k-points, light settings) to 20 s (225 k-points, spin-polarised, light settings) on 4 vCPUs (AMD EPYC), summing to 2.1 min.", "r²SCAN single point, 5 runs: from 14 s (7 atoms, 640 k-points) to 30 s (14 atoms, 144 k-points, spin-polarised, light settings) on 16 vCPUs, summing to 1.7 min.", "r²SCAN relaxation, 2 runs (7 atoms): 14 s (240 k-points, 6 steps) and 19 s (640 k-points, 5 steps) on 16 vCPUs (AMD EPYC).", "r²SCAN single point with band energies (7 atoms, 288 k-points, bands at 372 k-points): 15 s on 16 vCPUs (AMD EPYC).", "r²SCAN single point with density of states (7 atoms, 135 k-points, 1,080-point k-mesh for the density of states): 10 s on 16 vCPUs (AMD EPYC).", "r²SCAN+SOC single point with density of states (7 atoms, 135 k-points, 1,080-point k-mesh for the density of states): 37 s on 16 vCPUs (AMD EPYC).", "Together these used 62 vCPU-minutes."]}}